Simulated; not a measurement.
{"material": "amorphous C₅₀Si₅₀ at 2.513 g/cm³", "family": "covalent amorphous films", "design": {"base": "Si", "second": "C", "second_percent": 50, "third": null, "third_percent": 0, "fourth": null, "fourth_percent": 0, "packing": 97}, "nominal_atomic_percent": {"C": 50.0, "Si": 50.0}, "method": "One cell of this glass, which learned potentials quenched from the melt and DFT then relaxed. One cell's values scatter about the glass's. Springs hindered gas molecules from forming while it was hot, and where there is Si they also hinder any O from bonding to C or H. The density is an input. So fast a quench leaves far more dangling bonds than a real film has, and the composition may really crystallise or unmix. VASP then calculated the cells in r²SCAN+rVV10 at one k-point, without spin. A cell counts as relaxed if no force is over 0.15 eV/Å. A learned potential proposes how the ions follow a strain or a field, and directions in which it slides are pinned. That can leave one cell's modulus a fifth too high. The moduli are Voigt's averages, an upper bound. Neighbours are counted within 0.4 Å of the sum of their covalent radii but not across four-membered rings, and their means are over the atoms other than hydrogen. The mean bond length averages each kind of bond's median, and leaves out bonds to hydrogen. The formation energy is from the elements' crystals and molecules, whose runs had their own cutoff and k-meshes, with no correction. The electrons' responses are plain r²SCAN's. The spectrum is of independent electrons on a finer mesh, with the empty bands raised by HSE06's shift. The index is at 633 nm, from ε∞ in a finite field, with that spectrum's dispersion. A defect's absorption can pull a cell's index below √ε∞.", "check_against_measurements": {"summary": "Against measurements on deposited films, at their measured densities, this method's mean error, and its root-mean-square error in a change, were: Young's modulus 15% high and 31% (9 cases, and 4 with no value); index 31% high and 76% (10 cases, and 7 with no value); dielectric constant κ 4% low and 23% (13 cases, and 1 with no value). Over amorphous materials of all sorts, they were 1% high and 2% for 50 bond lengths, and 1% high and 13% for 53 coordination numbers. The index did no better than predicting no change. No formation energy or thermal conductivity was compared.", "properties": {"Young's modulus": {"bar": "missed, with an error in a change of 31%, against a bar of 22% and 143% for predicting no change", "least_change_taken_as_resolved": "37%"}, "dielectric constant κ": {"bar": "missed, with an error in a change of 23%, against a bar of 15% and 40% for predicting no change", "least_change_taken_as_resolved": "27%"}, "mean bond length": {"bar": "missed, with an error in a change of 2.7% among films, against a bar of 2% and 22% for predicting no change", "least_change_taken_as_resolved": "4%"}, "mean coordination number": {"bar": "missed, with an error in a change of 13% (15% among films), against a bar of 10% and 69% for predicting no change", "least_change_taken_as_resolved": "17%"}}, "failed": {"refractive index": "an error in a change of 76%, against a bar of 3.5% and 18% for predicting no change"}}, "atoms_in_the_cell": {"C": 50, "Si": 50}, "density_g_per_cm3": 2.513, "youngs_modulus_gpa": 223.264, "mean_coordination": 3.94, "mean_bond_length_angstrom": 1.951, "formation_energy_ev_per_atom": 0.266, "pressure_gpa": -13.774, "static_dielectric_constant": 12.068, "refractive_index": 2.808, "bulk_modulus_gpa": 95.009, "shear_modulus_gpa": 100.72, "electronic_dielectric_constant": 7.268, "hse06_gap_between_levels_at_gamma_ev": 1.232, "failures": [], "structure_from_the_learned_potential": {"cubic_cell_side_angstrom": 10.983, "positions_angstrom": {"C": [[1.102, 0.704, 9.756], [8.709, 5.022, 8.522], [8.497, 10.174, 7.206], [7.184, 7.649, 3.895], [7.094, 7.141, 6.964], [3.519, 8.143, 10.891], [10.429, 6.096, 0.107], [3.417, 4.072, 3.231], [10.411, 8.958, 4.543], [3.422, 2.809, 9.076], [0.383, 9.009, 10.825], [2.751, 5.102, 0.2], [1.718, 1.586, 3.823], [0.235, 3.772, 9.728], [6.114, 9.259, 1.706], [6.449, 8.942, 8.819], [9.846, 5.89, 3.749], [2.322, 2.09, 0.77], [1.465, 6.882, 8.836], [8.409, 4.192, 1.499], [2.805, 10.332, 1.386], [1.573, 6.807, 7.312], [2.441, 9.242, 5.181], [8.121, 10.691, 3.243], [5.81, 4.005, 7.218], [7.721, 4.778, 5.006], [0.476, 9.429, 7.683], [1.23, 7.525, 2.142], [5.904, 3.511, 10.202], [9.513, 2.521, 4.057], [0.553, 3.982, 2.129], [8.805, 2.488, 7.192], [10.927, 0.405, 1.94], [2.989, 4.189, 6.252], [4.363, 6.783, 2.505], [1.753, 6.234, 4.489], [9.335, 7.803, 8.88], [8.733, 10.386, 10.685], [6.908, 1.6, 5.435], [4.434, 6.065, 8.66], [9.308, 8.56, 1.996], [4.717, 6.537, 5.402], [5.859, 0.769, 7.918], [7.058, 6.059, 10.215], [4.505, 0.069, 10.245], [3.662, 1.477, 5.857], [3.702, 8.886, 7.758], [5.729, 9.766, 5.538], [0.31, 0.774, 6.342], [10.826, 4.219, 6.378]], "Si": [[2.803, 0.508, 10.838], [7.722, 0.933, 7.189], [8.69, 4.353, 3.373], [7.968, 9.744, 1.268], [1.038, 5.484, 10.09], [4.507, 9.702, 0.67], [10.568, 10.716, 0.082], [9.55, 5.418, 5.575], [3.309, 6.703, 1.067], [0.049, 2.224, 2.989], [4.461, 5.331, 6.84], [5.051, 10.136, 8.677], [3.641, 5.821, 3.914], [0.161, 8.265, 9.114], [10.65, 7.734, 1.031], [10.233, 2.442, 5.906], [4.117, 4.49, 9.835], [9.926, 10.068, 3.017], [9.992, 3.797, 8.125], [3.296, 7.515, 9.076], [3.717, 2.856, 7.228], [5.925, 7.579, 2.449], [5.369, 0.677, 6.05], [1.826, 0.747, 2.118], [6.634, 6.44, 5.282], [0.775, 0.171, 8.057], [1.288, 8.101, 4.133], [2.455, 3.77, 1.626], [2.044, 0.432, 5.311], [1.507, 5.336, 6.185], [9.088, 7.631, 3.611], [3.038, 2.928, 4.553], [6.148, 7.03, 8.811], [8.932, 6.292, 9.915], [6.966, 9.023, 6.936], [1.601, 2.501, 10.001], [1.975, 8.61, 6.918], [8.099, 1.295, 4.098], [10.187, 4.385, 0.805], [0.627, 5.701, 3.116], [6.716, 9.522, 3.854], [1.953, 8.822, 0.795], [6.855, 4.478, 8.792], [5.099, 1.782, 9.482], [7.204, 3.362, 6.143], [7.0, 4.574, 0.38], [4.239, 8.534, 5.839], [10.237, 9.949, 6.307], [8.305, 9.437, 9.147], [8.816, 6.641, 7.428]]}}, "structure_relaxed_by_dft": {"cubic_cell_side_angstrom": 10.983, "positions_angstrom": {"C": [[1.098, 0.692, 9.777], [8.698, 5.027, 8.52], [8.494, 10.174, 7.207], [7.198, 7.653, 3.917], [7.07, 7.138, 6.973], [3.578, 8.144, 10.88], [10.437, 6.103, 0.115], [3.433, 4.059, 3.242], [10.387, 8.958, 4.558], [3.41, 2.805, 9.08], [0.403, 8.983, 10.841], [2.809, 5.089, 0.192], [1.718, 1.603, 3.837], [0.239, 3.788, 9.758], [6.115, 9.272, 1.729], [6.446, 8.938, 8.819], [9.847, 5.889, 3.749], [2.337, 2.076, 0.782], [1.484, 6.904, 8.837], [8.425, 4.192, 1.483], [2.797, 10.298, 1.41], [1.598, 6.807, 7.284], [2.419, 9.267, 5.184], [8.119, 10.718, 3.225], [5.75, 3.98, 7.211], [7.71, 4.781, 5.009], [0.459, 9.433, 7.693], [1.13, 7.536, 2.205], [5.92, 3.479, 10.18], [9.513, 2.555, 4.047], [0.578, 3.989, 2.119], [8.792, 2.502, 7.191], [10.934, 0.416, 1.952], [2.98, 4.182, 6.233], [4.395, 6.76, 2.499], [1.76, 6.229, 4.486], [9.332, 7.805, 8.874], [8.749, 10.396, 10.683], [6.91, 1.6, 5.43], [4.425, 6.057, 8.646], [9.267, 8.565, 1.994], [4.701, 6.563, 5.39], [5.85, 0.76, 7.923], [7.043, 6.032, 10.191], [4.493, 0.064, 10.253], [3.657, 1.474, 5.865], [3.702, 8.905, 7.75], [5.729, 9.767, 5.53], [0.274, 0.785, 6.34], [10.828, 4.227, 6.391]], "Si": [[2.78, 0.481, 10.849], [7.716, 0.932, 7.196], [8.691, 4.36, 3.369], [7.973, 9.768, 1.28], [1.057, 5.515, 10.088], [4.505, 9.712, 0.69], [10.598, 10.703, 0.084], [9.548, 5.422, 5.579], [3.528, 6.648, 0.953], [0.056, 2.251, 2.98], [4.414, 5.357, 6.814], [5.037, 10.126, 8.68], [3.628, 5.815, 3.918], [0.161, 8.26, 9.12], [10.614, 7.749, 1.048], [10.225, 2.461, 5.901], [4.122, 4.473, 9.801], [9.932, 10.065, 3.021], [10.008, 3.81, 8.14], [3.301, 7.524, 9.058], [3.759, 2.877, 7.226], [5.943, 7.591, 2.488], [5.364, 0.674, 6.048], [1.828, 0.742, 2.134], [6.62, 6.429, 5.285], [0.725, 0.178, 8.069], [1.246, 8.105, 4.15], [2.493, 3.765, 1.638], [2.029, 0.43, 5.32], [1.508, 5.351, 6.183], [9.094, 7.637, 3.619], [3.041, 2.93, 4.582], [6.147, 7.03, 8.774], [8.941, 6.292, 9.911], [6.962, 9.025, 6.935], [1.605, 2.498, 10.019], [1.953, 8.597, 6.92], [8.1, 1.326, 4.078], [10.22, 4.364, 0.77], [0.636, 5.736, 3.092], [6.724, 9.537, 3.86], [1.962, 8.736, 0.856], [6.847, 4.446, 8.771], [5.078, 1.764, 9.485], [7.184, 3.359, 6.14], [7.025, 4.529, 0.346], [4.22, 8.541, 5.837], [10.235, 9.945, 6.307], [8.31, 9.442, 9.14], [8.801, 6.653, 7.428]]}}, "run_times": ["melt and quenches on learned NEPs in LAMMPS, and an anneal on PET-MAD-S 1.6, 6 runs (100 atoms): 5,271 to 5,611 s each on 4 vCPUs (AMD EPYC).", "r²SCAN+rVV10 relaxation in VASP, 6 runs (100 atoms): 295 to 1,295 s each on 16 vCPUs (AMD EPYC, Intel Xeon).", "r²SCAN response to a field in VASP, 3 runs (100 atoms): 656 to 1,619 s each on 16 vCPUs (AMD EPYC, Intel Xeon).", "r²SCAN+rVV10 force constants in VASP, 3 runs (100 atoms): 618 to 706 s each on 16 vCPUs (AMD EPYC).", "r²SCAN+rVV10 elastic constants in VASP, 6 runs (100 atoms): 571 to 2,318 s each on 16 vCPUs (AMD EPYC, Intel Xeon).", "HSE06 levels in VASP, 4 runs (100 atoms): 95 to 663 s each on 16 vCPUs (AMD EPYC).", "r²SCAN optical spectrum in VASP, 4 runs (100 atoms): 458 to 508 s each on 16 vCPUs (AMD EPYC, Intel Xeon).", "r²SCAN response to a field in VASP, with no result: 82 s on 16 vCPUs (AMD EPYC)."]}